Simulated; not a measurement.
{"formula": "TlGeIBr2", "space_group": "Cm", "property": "effective masses", "method": {"name": "r²SCAN+rVV10 without spin–orbit coupling or phonons, as the bare bands' conductivity masses, averaged over each edge's carriers at 300 K", "program": "The DFT code and BoltzTraP2 26.3.1", "known_error": "In our tests against HSE06 with spin–orbit coupling, r²SCAN's mean masses were 8% off for the electrons of 12 semiconductors and 13% off for the holes of nine, which were mostly too light."}, "notes": ["A carrier's mass is the harmonic mean over directions.", "The distance to the next band is the least at one k-point, among the states within 0.1 eV of the edge.", "Spin–orbit coupling on its heavy atoms can change the masses markedly.", "Coordinates of k are in the reciprocal axes of the conventional cell.", "The remaining notes are on the crystal's structure and ground state.", "The ground state's two gaps alone don't show whether spin–orbit coupling has inverted the bands.", "Without spin–orbit coupling, the gap in r²SCAN+rVV10 of a halide of Tl or Pb is typically about 10% too narrow."], "caution": "The crystal's structure or ground state is in some doubt; see the notes after the results.", "values": {"electron_mass_mₑ": 0.19, "electron_masses_by_direction_mₑ": {"at 4° from c": 0.073, "at 4° from the normal to the bc plane": 0.98, "along b": 1.1}, "electron_density_of_states_mass_mₑ": 0.58, "effective_density_of_conduction_states_at_300_K_per_cm3": 1.1e+19, "conduction_bottom_at": "zone-boundary point k = (1, 0, 0.5)", "distance_to_the_next_conduction_band_eV": 0.28, "hole_mass_mₑ": 0.13, "hole_masses_by_direction_mₑ": {"at 21° from c": 0.088, "across that direction": 0.17}, "hole_density_of_states_mass_mₑ": 0.13, "effective_density_of_valence_states_at_300_K_per_cm3": 1.1e+18, "valence_top_at": "zone-boundary point k = (1, 0, 0.5)", "distance_to_the_next_valence_band_eV": 1.8}, "structure": {"cell": {"a": 7.905, "b": 7.651, "c": 5.966, "beta": 86.39}, "sites": [["Tl", "2a", 0, 0, 0], ["Ge", "2a", 0.4921, 0, 0.3863], ["I", "2a", 0.4623, 0, 0.8521], ["Br", "4b", 0.2094, 0.2547, 0.346]], "relaxed_in": "r²SCAN+rVV10", "starting_structure": "a calculated one, made by putting other elements into a structure from the Materials Project or the Crystallography Open Database and relaxing it with the learned potential PET-OMat"}, "ground_state": {"method": "r²SCAN+rVV10", "program": "dft", "energy_above_hull_meV_per_atom": 50, "magnetic_order": "none"}, "notes_on_the_results": {"notes": ["The remaining notes are on the crystal's structure and ground state.", "The crystal's relaxation moved far from the starting structure.", "The crystal's strongest bonds, judged by their lengths, formed layers before its relaxation, and now form a three-dimensional network."]}, "run_times": {"this_property": ["r²SCAN+rVV10 single point with band energies, 2 runs (5 atoms, 48 k-points): 11 s (bands at 1 k-point) and 26 s (bands at 88 k-points) on 4 vCPUs (Intel Xeon).", "r²SCAN+rVV10 single point with band energies, 4 runs (5 atoms, 48 k-points): from 9 s (bands at 250 k-points) to 21 s (bands at 320 k-points) on 16 vCPUs (Intel Xeon), summing to 53 s.", "BoltzTraP2, band interpolation and Boltzmann transport (5 atoms, 4 bands, 537 irreducible k-points): 6 s on 4 vCPUs (AMD EPYC).", "Together these used 17 vCPU-minutes."]}}